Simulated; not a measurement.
{"formula": "BaCdGeSe4", "space_group": "Ama2", "property": "relaxed structure and formation energy", "method": {"name": "r²SCAN+rVV10", "program": "dft", "known_error": "On compounds with a large volume per atom in our tests, it missed measured formation enthalpies by 0.06 eV per atom and volumes by 1.7% on average. Its competing phases and elements may have used any of our builds. Put on one zero, their energies agreed within 0.13 meV per atom in nine of ten, but about one magnetic run in fifty ended in another state."}, "notes": ["A learned potential took the relaxation's first steps, and DFT finished it. No distortion of lower symmetry was looked for, except any that an order of spins or orbitals brings, so the crystal may be unstable against one.", "The hull is built from a list of measured and predicted phases of these elements, in the same method. Most of those were relaxed by a learned potential and then loosely by DFT, which in a few left the potential's cell as it was.", "A label such as Se1 counts that element's sites, in the structure's order.", "The formation energy is relative to bcc Ba, hcp Cd, diamond Ge and trigonal Se.", "The gap in r²SCAN+rVV10 is typically 20 to 30% too narrow, by our tests."], "values": {"formation_energy_eV_per_atom": -1.094, "energy_above_hull_meV_per_atom": 0, "cohesive_energy_eV_per_atom": 3.73, "band_gap_eV": 1.93, "gap_is_direct": true, "least_direct_gap_eV": 1.93, "density_g_per_cm3": 5.08, "volume_Å3_per_atom": 29.78, "magnetic_order": "none", "dimensions_of_bonding": 3, "is_polar": true, "nearest_neighbours_Å": {"Ge–Se": 2.33, "Cd–Se": 2.58, "Ba–Se": 3.31}, "neighbours": {"Ba": "8 Se at 3.31 to 3.39 Å", "Cd": "4 Se (1 at 2.58, 2 at 2.70 and 1 at 2.76 Å) [CdSe₄, with angles of 88, 98, 99 and 132°]", "Ge": "4 Se (1 at 2.33, 2 at 2.37 and 1 at 2.38 Å) [GeSe₄ tetrahedron, angles 105 to 117°]", "Se1": "1 Ge at 2.38 Å, 1 Cd at 2.58 Å (Ge–Se–Cd 106°) and 2 Ba at 3.31 Å", "Se2": "1 Ge at 2.33 Å, 1 Cd at 2.76 Å (Ge–Se–Cd 112°) and 2 Ba at 3.35 Å", "Se3": "1 Ge at 2.37 Å, 1 Cd at 2.70 Å (Ge–Se–Cd 80°) and 2 Ba at 3.37 and 3.39 Å"}, "shortest_distances_of_other_pairs_Å": {"Cd–Ge": 3.26}, "lowest_mixture_of_other_formulas": [{"formula": "BaGeSe3", "space_group": "P2_1/c", "share_of_atoms": 0.714, "formation_energy_eV_per_atom": -1.222, "structure_is_by_analogy": true}, {"formula": "CdSe", "space_group": "P6_3mc", "share_of_atoms": 0.286, "formation_energy_eV_per_atom": -0.726, "structure_is_from": "the Materials Project"}], "energy_above_that_mixture_meV_per_atom": -13}, "measured": ["Measured on BaCdGeSe4 (orthorhombic): band gap 1.77 eV.", "Measured on BaCdGeSe4 (orthorhombic): density 5.051 g/cm³ (from X-ray cell)."], "structure": {"cell": {"a": 11.254, "b": 10.995, "c": 6.738}, "sites": [["Ba", "4a", 0, 0, 0], ["Cd", "4b", 0.25, 0.1644, 0.4296], ["Ge", "4b", 0.25, 0.2818, 0.985], ["Se", "4b", 0.25, 0.0984, 0.7964], ["Se", "4b", 0.25, 0.4382, 0.7518], ["Se", "8c", 0.0828, 0.2702, 0.1989]], "relaxed_in": "r²SCAN+rVV10", "before_relaxation": {"source": "a calculated one, made by putting other elements into a structure from the Materials Project or the Crystallography Open Database and relaxing it with the learned potential PET-OMat", "space_group": "Ama2", "cell": {"a": 11.551, "b": 11.262, "c": 6.809}, "sites": [["Ba", "4a", 0, 0, 0], ["Cd", "4b", 0.25, 0.1552, 0.4294], ["Ge", "4b", 0.25, 0.2798, 0.9901], ["Se", "4b", 0.25, 0.0977, 0.8021], ["Se", "4b", 0.25, 0.4343, 0.7533], ["Se", "8c", 0.0853, 0.2651, 0.2051]]}}, "notes_on_the_results": {"notes": ["Through its 8 Se, Ba shares edges with 2 Ba, 2 Cd and 2 Ge, and corners with 4 Ba, 4 Cd and 4 Ge. Through its 4 Se, Cd shares edges with 2 Ba and 1 Ge, and corners with 4 Ba and 2 Ge. Through its 4 Se, Ge shares edges with 2 Ba and 1 Cd, and corners with 4 Ba and 2 Cd.", "Another structure of this formula, one from OQMD in space group Fdd2, lies 2 meV per atom below the crystal, which counts as a tie, and has nearly the same volume.", "No moments survive from a start with parallel spins.", "The band gap is direct, at the zone-boundary point k = (0, 1, 0). Here k is in the reciprocal axes of the conventional cell."]}, "run_times": {"relaxation_and_ground_state": ["The learned potential PET-MAD, first guess at the structure, which DFT may not use (14 atoms): 15 s on 4 vCPUs (Intel Xeon).", "r²SCAN+rVV10 single point (14 atoms, 24 k-points, spin-polarised): 22 s on 4 vCPUs (AMD EPYC 9R45).", "r²SCAN+rVV10 single point (14 atoms, 108 k-points): 10 s on 16 vCPUs (AMD EPYC).", "r²SCAN+rVV10 relaxation (14 atoms, 24 k-points, 5 steps): 19 s on 4 vCPUs (AMD EPYC 9R45).", "r²SCAN+rVV10 single point with band energies, 2 runs (14 atoms, 24 k-points): 41 s (bands at 8 k-points) and 70 s (bands at 54 k-points) on 4 vCPUs (Intel Xeon).", "Together these used 14 vCPU-minutes."]}}